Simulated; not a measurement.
{"formula": "C18H13ClN2O", "space_group": "P-1", "property": "electric field gradients and quadrupole couplings", "method": {"name": "r²SCAN+rVV10", "program": "dft", "known_error": "In our tests on 74 crystals, 83 quadrupole couplings of various elements lay typically 10% from the measured ones, and within 25% four times in five, though small ones can be far off."}, "notes": ["The gradients are for atoms at rest. Vzz is the tensor's principal value of largest size. A coupling is the size of eQVzz/h, for the isotope's tabulated quadrupole moment Q (Stone, IAEA, INDC(NDS)-0833, 2021). A site's number counts its element's sites in the structure's order.", "Our tests had no ²H, and no ¹⁴N in a molecule. Where water or a CH₃, NH₃ or NH₄ group turns, a measured coupling is an average, and can be far smaller.", "The remaining notes are on the crystal's structure and ground state.", "In a crystal of molecules, the gap in r²SCAN+rVV10 was typically 35 to 45% narrower than by G₀W₀ in our tests."], "caution": "Some of these results are doubtful; see the notes after them.", "values": {"sites": {"C1": {"Vzz_1e21_V_per_m2": 2.73, "asymmetry": 0.46}, "C2": {"Vzz_1e21_V_per_m2": -1.27, "asymmetry": 0.89}, "C3": {"Vzz_1e21_V_per_m2": -3.64, "asymmetry": 0.64}, "C4": {"Vzz_1e21_V_per_m2": 0.95, "asymmetry": 0.99}, "C5": {"Vzz_1e21_V_per_m2": -2.6, "asymmetry": 0.3}, "C6": {"Vzz_1e21_V_per_m2": 4.12, "asymmetry": 0.42}, "C7": {"Vzz_1e21_V_per_m2": -1.66, "asymmetry": 0.96}, "C8": {"Vzz_1e21_V_per_m2": 2.31, "asymmetry": 0.18}, "C9": {"Vzz_1e21_V_per_m2": 2.3, "asymmetry": 0.28}, "C10": {"Vzz_1e21_V_per_m2": 2.57, "asymmetry": 0.07}, "C11": {"Vzz_1e21_V_per_m2": -3.83, "asymmetry": 0.12}, "C12": {"Vzz_1e21_V_per_m2": 2.93, "asymmetry": 0.14}, "C13": {"Vzz_1e21_V_per_m2": 2.34, "asymmetry": 0.62}, "C14": {"Vzz_1e21_V_per_m2": 2.68, "asymmetry": 0.21}, "C15": {"Vzz_1e21_V_per_m2": 3.0, "asymmetry": 0.06}, "C16": {"Vzz_1e21_V_per_m2": 3.0, "asymmetry": 0.13}, "C17": {"Vzz_1e21_V_per_m2": 2.6, "asymmetry": 0.21}, "C18": {"Vzz_1e21_V_per_m2": 3.07, "asymmetry": 0.11}, "H1": {"Vzz_1e21_V_per_m2": 2.65, "asymmetry": 0.03, "isotope": "2H", "quadrupole_coupling_size_MHz": 0.183, "highest_NQR_line_MHz": 0.139}, "H2": {"Vzz_1e21_V_per_m2": 3.46, "asymmetry": 0.18, "isotope": "2H", "quadrupole_coupling_size_MHz": 0.239, "highest_NQR_line_MHz": 0.19}, "H3": {"Vzz_1e21_V_per_m2": 2.93, "asymmetry": 0.07, "isotope": "2H", "quadrupole_coupling_size_MHz": 0.203, "highest_NQR_line_MHz": 0.156}, "H4": {"Vzz_1e21_V_per_m2": 2.85, "asymmetry": 0.08, "isotope": "2H", "quadrupole_coupling_size_MHz": 0.197, "highest_NQR_line_MHz": 0.151}, "H5": {"Vzz_1e21_V_per_m2": 2.7, "asymmetry": 0.04, "isotope": "2H", "quadrupole_coupling_size_MHz": 0.187, "highest_NQR_line_MHz": 0.142}, "H6": {"Vzz_1e21_V_per_m2": 2.87, "asymmetry": 0.06, "isotope": "2H", "quadrupole_coupling_size_MHz": 0.198, "highest_NQR_line_MHz": 0.152}, "H7": {"Vzz_1e21_V_per_m2": 2.82, "asymmetry": 0.08, "isotope": "2H", "quadrupole_coupling_size_MHz": 0.195, "highest_NQR_line_MHz": 0.15}, "H8": {"Vzz_1e21_V_per_m2": 2.86, "asymmetry": 0.07, "isotope": "2H", "quadrupole_coupling_size_MHz": 0.198, "highest_NQR_line_MHz": 0.152}, "H9": {"Vzz_1e21_V_per_m2": 3.2, "asymmetry": 0.19, "isotope": "2H", "quadrupole_coupling_size_MHz": 0.221, "highest_NQR_line_MHz": 0.176}, "H10": {"Vzz_1e21_V_per_m2": 2.91, "asymmetry": 0.05, "isotope": "2H", "quadrupole_coupling_size_MHz": 0.201, "highest_NQR_line_MHz": 0.153}, "H11": {"Vzz_1e21_V_per_m2": 2.89, "asymmetry": 0.06, "isotope": "2H", "quadrupole_coupling_size_MHz": 0.199, "highest_NQR_line_MHz": 0.152}, "H12": {"Vzz_1e21_V_per_m2": 2.95, "asymmetry": 0.06, "isotope": "2H", "quadrupole_coupling_size_MHz": 0.204, "highest_NQR_line_MHz": 0.156}, "H13": {"Vzz_1e21_V_per_m2": 2.91, "asymmetry": 0.07, "isotope": "2H", "quadrupole_coupling_size_MHz": 0.201, "highest_NQR_line_MHz": 0.154}, "O": {"Vzz_1e21_V_per_m2": 14.5, "asymmetry": 0.34, "isotope": "17O", "quadrupole_coupling_size_MHz": 8.95, "highest_NQR_line_MHz": 2.63}, "N1": {"Vzz_1e21_V_per_m2": -8.17, "asymmetry": 0.35, "isotope": "14N", "quadrupole_coupling_size_MHz": 4.04, "highest_NQR_line_MHz": 3.38}, "N2": {"Vzz_1e21_V_per_m2": -6.35, "asymmetry": 0.7, "isotope": "14N", "quadrupole_coupling_size_MHz": 3.14, "highest_NQR_line_MHz": 2.9}, "Cl": {"Vzz_1e21_V_per_m2": 35.0, "asymmetry": 0.11, "Vzz_axis": "towards a neighbouring C", "isotope": "35Cl", "quadrupole_coupling_size_MHz": 69.1, "highest_NQR_line_MHz": 34.6}}}, "structure": {"cell": {"a": 6.179, "b": 6.978, "c": 16.127, "alpha": 94.74, "beta": 95.41, "gamma": 92.81}, "sites": [["C", "2i", 0.0008, 0.1396, 0.2128], ["C", "2i", 0.0264, 0.9423, 0.3399], ["C", "2i", 0.0432, 0.2421, 0.0762], ["C", "2i", 0.0981, 0.119, 0.3011], ["C", "2i", 0.1256, 0.2513, 0.5718], ["C", "2i", 0.1111, 0.766, 0.3336], ["C", "2i", 0.1307, 0.0674, 0.5991], ["C", "2i", 0.1303, 0.2224, 0.1573], ["C", "2i", 0.1712, 0.8165, 0.9515], ["C", "2i", 0.2143, 0.9201, 0.8144], ["C", "2i", 0.2556, 0.9205, 0.5701], ["C", "2i", 0.2992, 0.8973, 0.8957], ["C", "2i", 0.2806, 0.685, 0.2884], ["C", "2i", 0.3168, 0.7419, 0.2092], ["C", "2i", 0.3709, 0.4523, 0.7942], ["C", "2i", 0.4118, 0.5158, 0.7173], ["C", "2i", 0.4156, 0.5513, 0.3236], ["C", "2i", 0.4897, 0.6735, 0.1689], ["H", "2i", 0.062, 0.2454, 0.3415], ["H", "2i", 0.2287, 0.4829, 0.5171], ["H", "2i", 0.2348, 0.7984, 1.0151], ["H", "2i", 0.2066, 0.8371, 0.1792], ["H", "2i", 0.2756, 0.1244, 0.3018], ["H", "2i", 0.2342, 0.5029, 0.8256], ["H", "2i", 0.2981, 0.2703, 0.177], ["H", "2i", 0.3155, 0.9863, 0.772], ["H", "2i", 0.3612, 0.2781, 0.4937], ["H", "2i", 0.3079, 0.6174, 0.6885], ["H", "2i", 0.4676, 0.9423, 0.9162], ["H", "2i", 0.3869, 0.503, 0.3839], ["H", "2i", 0.4832, 0.2812, 0.892], ["O", "2i", 0.0181, 0.6482, 0.3884], ["N", "2i", 0.2253, 0.3369, 0.5134], ["N", "2i", 0.3566, 0.7944, 0.5462], ["Cl", "2i", 0.2084, 0.3411, 0.0074]], "relaxed_in": "r²SCAN+rVV10", "starting_structure": "a measured one from the Crystallography Open Database"}, "ground_state": {"method": "r²SCAN+rVV10", "program": "dft", "energy_above_hull_meV_per_atom": 257, "magnetic_order": "none"}, "notes_on_the_results": {"notes": ["By Löwdin's projections, Cl's p orbital along the axis of Vzz holds 1.28 electrons, and the two across it 1.94 each on average. These counts move charge from anions to cations, so they compare only between sites with like neighbours, and to about 0.03 electron. In our tests such counts followed large changes of a gradient, but not always those of about 10%.", "Where the asymmetry is near 1, Vzz's sign and axis say little.", "The remaining notes are on the crystal's structure and ground state.", "Its volume ends 7% smaller than in the measured structure from which it began. The calculation leaves out thermal and zero-point expansion."]}, "run_times": {"this_property": ["r²SCAN+rVV10 single point with electric field gradients (70 atoms, 60 k-points): 40 s on 16 vCPUs (Intel Xeon).", "r²SCAN+rVV10 single point (70 atoms, 60 k-points): 80 s on 16 vCPUs (Intel Xeon).", "Together these used 32 vCPU-minutes."]}}